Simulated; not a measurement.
{"formula": "Sr2AlRhO6", "space_group": "Fm-3m", "property": "orbital make-up of the electronic states", "method": {"name": "r²SCAN, with Löwdin's projections of the states", "program": "our DFT code", "known_error": "In our tests on 61 crystals, our DFT code and VASP agreed within 0.05 eV on a centre and 1 point on a share nine times in ten, but another choice of orbitals often changes a share by 10 to 60% of itself, and typically moves a centre by 0.1 eV, or by 0.3 for an early metal's d and 0.7 for a metal's p."}, "notes": ["Our DFT code projects the states on free atoms' orbitals, made orthogonal by Löwdin's method, and our own script averages over energy, so counts and shares are approximate.", "A shell's centre is the mean energy of the middle 80% of its filled states, over all its element's atoms, and its marks are the means around their 10% and 90% points. Its count includes its share of the bonds, so a formally empty shell has one too.", "What a shell has below the lowest energy that is counted, as in the 2s bands of N, O and F, is left out, so its count can be short.", "Energies are from the Fermi level, and states are counted down to −12 eV. A shell may have gaps between its marks, so its centre is a mean and needn't be a level. Weight in a distant band can pull a mark far out, and the centre too.", "Densities of states are of both spins, and are converged to about 5%, except beside narrow peaks and in dips. Those at the Fermi level are averaged over about 0.1 eV, so beside a steep edge they take in its tail.", "The rest of the states lies in shells that aren't named, such as most elements' outer s, or in no orbital, as between the atoms. Most metals' empty p shells aren't projected on, so their neighbours' counts and shares take in part of that weight.", "The empty d shell of Sr is projected on for the shares, and not for the counts.", "The d shell of Sr is wide enough to take in part of the neighbours' states, so its weight at the Fermi level can be too high.", "The remaining notes are on the crystal's structure and ground state.", "Without a U, r²SCAN can turn an insulating oxide or halide with moments into a metal.", "r²SCAN can give a metal moments that are too large, or that the real one lacks, and can choose the wrong order."], "caution": "The crystal's structure or ground state is in some doubt; see the notes after the results.", "values": {"filled_shells": {"Al 3p": {"electrons_per_atom": 0.6, "centre_eV": -4.97, "lower_mark_eV": -6.6, "upper_mark_eV": -2.0}, "Rh 4d": {"electrons_per_atom": 6.7, "centre_eV": -4.43, "lower_mark_eV": -6.7, "upper_mark_eV": -0.5}, "O 2p": {"electrons_per_atom": 5.1, "centre_eV": -3.05, "lower_mark_eV": -6.1, "upper_mark_eV": -1.0}}, "states_at_the_fermi_level_per_eV_per_atom": 0.29, "mean_states_per_eV_per_atom_in_ranges_from_the_fermi_level": {"−1.5 to 0 eV": 0.52, "−0.3 to 0 eV": 0.32, "0 to 0.3 eV": 0.33, "0 to 1.5 eV": 0.13}, "shares_at_the_fermi_level_percent": {"O 2p": 50, "Rh 4d": 44, "Sr 4d": 3, "the rest": 2}, "states_at_the_fermi_level_per_eV_per_atom_of_its_element": {"Sr 4d": 0.045, "Al 3p": 0.01, "Rh 4d": 1.27, "O 2p": 0.24}}, "structure": {"cell": {"a": 7.687}, "sites": [["Sr", "8c", 0.25, 0.25, 0.25], ["Al", "4a", 0, 0, 0], ["Rh", "4b", 0.5, 0.5, 0.5], ["O", "24e", 0.2461, 0, 0]], "relaxed_in": "r²SCAN", "starting_structure": "a calculated one from the Alexandria database"}, "ground_state": {"method": "r²SCAN", "program": "our DFT code", "energy_above_hull_meV_per_atom": 0, "magnetic_order": "antiferromagnetic"}, "notes_on_the_results": {"notes": ["Within 1.5 eV of the Fermi level the density of states, per eV and atom and averaged over about 0.1 eV, is highest (0.77) at −0.75 eV. Within 1.5 eV of the Fermi level it is lowest (0.000) at +1.10 eV.", "The remaining notes are on the crystal's structure and ground state.", "The crystal's relaxation began in space group I4/m with 10 atoms in the primitive cell, and ended within 0.03 Å of the higher symmetry of space group Fm-3m.", "Against the structure on which the magnetic orders were first compared, the lowest one's relaxation shifts atoms by up to 0.04 Å.", "The ground state leaves out spin–orbit coupling, which is strong on Rh, and can change or remove the moments, and with them the order and any gap."]}, "run_times": {"this_property": ["Our DFT code, r²SCAN single point with density of states, 2 runs (20 atoms, 256 k-points, 1,680-point k-mesh for the density of states, spin-polarised): 8.6 to 13 min each on 16 vCPUs (AMD EPYC).", "Of these, the runs added for the analysis of the shells (methods run: r²SCAN) used 3.4 vCPU-hours.", "Of these, the runs added for the analysis of the Fermi level (methods run: r²SCAN) used 2.3 vCPU-hours.", "A calculation may also rest on runs that weren't added for it."]}}